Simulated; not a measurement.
{"formula": "AuRhTe4", "space_group": "C2/m", "property": "optical response and colour of a metal", "method": {"name": "r²SCAN+rVV10", "program": "dft", "known_error": "In our tests on 21 metals, its reflectance near 633 nm missed the measured one by 4 percentage points in the median, but by 19 to 28 in copper, TiN and AuAl₂, and in an earlier test by 38 in VN."}, "notes": ["The spectrum is that of independent particles, without local fields or spin–orbit coupling. The free electrons' damping isn't calculated, but taken as 0.1 eV. The transitions between bands are smeared by 0.1 eV, and their lifetimes, which would smooth peaks and dips, are left out.", "A reflectance is a flat surface's at normal incidence, and the colour is that of its mirror reflection in daylight. They and ε are means over polarisations. The film is free-standing and has that mean ε, and the sunlight is AM1.5G. The sphere is far smaller than the wavelength, and a value for a range is a mean over photon energy.", "The lowest plasmon is taken as the first energy at which ε₁ rises through zero with an ε₂ under 2, or under 5 if that zero is sharp. The strongest peak of energy loss can lie far higher. Over 8 eV ε₁ often grazes zero, so the plasmon can be many eV wide, and another zero could have counted. Its energy hasn't been tested against measurement."], "caution": "The crystal's structure or ground state is in some doubt; see the notes after the results.", "values": {"unscreened_plasma_energy_of_free_electrons_eV": 3.88, "least_unscreened_plasma_energy_over_polarisations_eV": 2.19, "polarisation_of_plasmon_and_onset": "in the direction in which the crystal conducts best", "lowest_plasmon_eV": 17.72, "interband_onset_eV": null, "reflectance_percent": {"450 nm": 61, "550 nm": 65, "633 nm": 65, "650 nm": 65}, "permittivity_at_633_nm": {"ε1": -7.8, "ε2": 26}, "interband_ε2": {"0.5 eV": 33, "0.75 eV": 42, "1 eV": 48, "1.25 eV": 50, "1.5 eV": 41, "2 eV": 26, "3 eV": 12, "5 eV": 5.3}, "plasmonic_quality_−ε1/ε2_at_633_nm": 0.3, "colour_CIELAB": {"L*": 84, "a*": -1, "b*": 3, "C*": 3}, "sunlight_absorbed_by_an_opaque_piece_percent": 36, "daylight_through_a_10_nm_film_percent": 19, "width_of_hyperbolic_range_eV": 0.0, "absorption_of_a_small_sphere_in_water_um2_per_um3": {"400 to 700 nm": 14, "700 to 1350 nm": 3.0}, "mean_interband_ε2_from_800_to_2500_nm": 44}, "structure": {"cell": {"a": 12.691, "b": 4.029, "c": 7.208, "beta": 124.33}, "sites": [["Au", "2a", 0, 0, 0], ["Rh", "2d", 0, 0.5, 0.5], ["Te", "4i", 0.1216, 0, 0.7912], ["Te", "4i", 0.3533, 0, 0.6496]], "relaxed_in": "r²SCAN+rVV10", "starting_structure": "a calculated one from the Alexandria database"}, "ground_state": {"method": "r²SCAN+rVV10", "program": "dft", "energy_above_hull_meV_per_atom": 24, "magnetic_order": "none"}, "notes_on_the_results": {"notes": ["The free electrons' plasma energy is 3.88 eV (4.6 along b, 4.3 at 55° from c and 2.2 at 21° from a). The plasmon is given for light polarised in the direction in which the crystal conducts best. That polarisation's ε₁ first rises through zero at 0.60 eV, but with an ε₂ of 64 that is too damped to count as a plasmon. The lowest zero that is sharp, or has little loss, is the plasmon at 17.72 eV.", "Up to 8 eV, the mean ε₂ of the transitions between bands has local peaks of 49 at 1.2 eV and 4.9 at 7.1 eV. For light polarised in the direction in which the crystal conducts best, the ε₂ of the transitions between bands is already over 1 at 0.3 eV, the lowest energy that is looked at, so no onset is given. A clear window, in which it stays under 1 just above the plasmon, is looked for only where the plasmon lies under 5 eV.", "At 633 nm, by axis, ε is −19 + 27i along b, −13 + 25i at 61° from c and 8.5 + 28i at 27° from a. Depending on the polarisation, the reflectance runs from 55 to 73%, a contrast of 18 points.", "The absorption of a small sphere of it in water has no strong, clear peak between 0.5 and 5 eV, but rises to 103 μm² per μm³ by 5 eV. The sphere's plasmon needs ε₁ near −3.5 and a small ε₂.", "From 1.26 eV to 2.46 eV, ε₁ is negative for one polarisation and positive for another, and that is the widest of several such stretches. But to count as hyperbolic it has to be larger in size than ε₂ in both, and no such range is 0.05 eV wide. Within that stretch it comes nearest at 1.62 eV, where ε is −22 + 36i at 55° from c and 15 + 26i at 21° from a.", "The remaining notes are on the crystal's structure and ground state.", "The crystal lies 24 meV per atom above another structure of this formula, one built by analogy with a form of AuIrTe₄, in space group P2/m."]}, "run_times": {"this_property": ["r²SCAN+rVV10 single point with independent-particle optics (6 atoms, 432 k-points, 216-point k-mesh for the optics, 99 bands, k·p interpolation between the k-points): 76 s on 4 vCPUs (AMD EPYC)."]}}